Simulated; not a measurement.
{"material": "amorphous SiO₂/largely crystalline HfO₂ with an oxide layer of 75% Ba and 25% Sr", "family": "dipole layers between amorphous silica and largely crystalline hafnia", "design": {"dopant": "Sr", "codopant": "Ba", "share": 75}, "added_cations_1e14_per_cm2": {"Ba": 5.44, "Sr": 1.81}, "method": "Learned potentials made this structure. NEP89 quenched the two films, and PET-MAD relaxed them, and then, with every mass set to 25 u, melted the middle of the stack at 5000 K, held it at 3200 K for 4.5 ps, cooled it to 1400 K in 9 ps and then to 100 K, and relaxed it. r²SCAN at 500 eV (PAW, Γ point, dipole correction) then relaxed it for up to 12 steps, towards 0.12 eV/Å. Atoms tagged 0 stayed where the potentials put them, and those tagged 2 moved as one body. The undoped stacks' and crystalline oxides' values were calculated beforehand in the DFT code, with the same PAW files. A threshold shift is the vacuum step of a blank, which is the same stack with a layer of HfO₂, less this stack's.", "check_against_measurements": "This method missed its check: for six elements, differences between mean shifts were 0.32 V off, where 0.25 was allowed and predicting no change gives 0.44. That supports a large change's direction, and not its size. The other quantities are unchecked. No measured shift was compared for Ba. Measured with Sr alone, in other stacks: the most negative of five caps of unknown dose (Kirsch et al., Applied Physics Letters, 2008), whose shifts were 0.25 to 0.6 V in size (Sivasubramani et al., VLSI Symposium 2007).", "limits": "There is no silicon channel, gate metal or fixed charge, and the layer was put at the interface by hand. The potentials have no explicit long-range electrostatics. PET-MAD's energies favour large dipoles more than r²SCAN's do, so it probably exaggerates differences between layers. The slab's free faces can set its gap. The melt's height is fixed by an assumed volume for each oxide, which the added thickness mostly repeats.", "note": "This is one small glass. Its step scatters from glass to glass by 0.6 to 1.2 V, depending on the layer, so only the mean of many is a prediction. A state's shares are as the DFT code divides it among the atoms, and another division would give other shares.", "zero_of_the_shifts": "The blank only adds HfO₂ to HfO₂, which should shift nothing, yet its vacuum step lies 0.26 ± 0.05 V from that of the stack with no layer, for an unknown cause. So the zero of these shifts is unsure by about that much, and those from the blank were mostly more negative than the measured ones.", "threshold_shift_of_all_cells_V": {"mean": -1.369, "standard_error": 0.078, "cells": 128, "mean_from_the_stack_with_no_layer": -1.104}, "r2SCAN": {"vacuum_step_hafnia_less_silica_eV": -1.048, "slab_gap_eV": 4.106, "highest_filled_state_shares": {"O": 0.93, "Si": 0.01, "Hf": 0.01, "Ba": 0.05, "Sr": 0.0}, "lowest_empty_state_shares": {"O": 0.4, "Si": 0.0, "Hf": 0.59, "Ba": 0.0, "Sr": 0.0}, "threshold_shift_V": -0.876, "largest_force_left_eV_per_angstrom": 0.096, "dopants": {"Ba": {"effective_coordination_number": 5.83, "oxygen_bond_angstrom": 2.715, "share_of_its_oxygens_on_Si": 0.52, "share_of_its_oxygens_on_Hf": 0.55}, "Sr": {"effective_coordination_number": 6.32, "oxygen_bond_angstrom": 2.506, "share_of_its_oxygens_on_Si": 0.17, "share_of_its_oxygens_on_Hf": 0.92}}, "Si_O_Si_bridges": 44, "oxygens_on_one_Si": 8, "O_O_bonds": 0}, "structure_from_the_learned_potentials": {"cell_angstrom": [10.5, 10.5, 30.0], "elements": "O O O O O Si O Si O O O O Si O Si O Si O Si O O O O Si O Si Si Si O Si O O O Si O Si Si O Si Si O O Si O O Si O Si O O O O O O O Si Si O O O O Si O O O O O O Si O O Si O O O O Hf O Hf Hf Hf Hf O O O O O O O Hf O O O O O O Hf O Hf Hf O O O O O O Hf O O O O Hf O Hf O O O Hf O Hf O O O O Hf O O O O O Hf Hf Hf O O Hf Hf O O Hf O Hf Hf Hf O Ba Ba O O O O O O Ba O Sr Ba Ba Sr Ba", "tags": "1110100010101001100111111110100100011111110100100011001110100000010000101121112222212122212111212212111121221121212122222211221222121111121121121111111111111111", "positions_angstrom": [[4.523, 1.566, 10.804], [2.36, 7.602, 9.98], [5.734, 6.072, 11.667], [7.817, 4.798, 8.224], [10.333, 4.208, 12.479], [1.522, 1.25, 6.473], [5.402, 3.393, 7.967], [4.64, 0.647, 6.604], [5.916, 10.396, 13.069], [2.52, 8.545, 5.653], [4.15, 4.679, 10.016], [1.077, 5.396, 6.954], [4.614, 0.406, 9.75], [9.558, 6.74, 8.185], [8.636, 4.002, 7.068], [9.555, 0.94, 9.589], [1.894, 7.184, 11.45], [3.071, 0.876, 6.359], [10.462, 2.067, 8.826], [7.102, 8.307, 12.012], [0.406, 6.57, 11.498], [7.562, 6.827, 9.854], [3.93, 2.197, 14.235], [9.756, 5.489, 11.709], [9.96, 1.732, 12.098], [0.422, 9.186, 13.062], [6.567, 9.84, 11.741], [1.106, 8.886, 6.37], [8.306, 6.032, 12.261], [4.436, 5.568, 5.972], [0.708, 10.421, 5.91], [0.659, 2.877, 10.126], [4.964, 9.688, 5.971], [10.241, 6.297, 6.766], [1.336, 2.779, 5.868], [10.277, 7.389, 15.239], [4.309, 5.281, 11.492], [7.824, 0.357, 11.436], [3.155, 3.406, 13.534], [9.4, 0.515, 11.161], [3.02, 6.14, 11.942], [9.405, 4.955, 10.226], [2.011, 4.146, 6.5], [10.183, 9.701, 11.664], [1.316, 8.785, 7.997], [4.153, 4.334, 8.452], [1.972, 2.809, 12.516], [5.995, 3.208, 6.443], [0.04, 7.7, 5.988], [4.352, 5.691, 7.593], [2.222, 1.808, 17.26], [9.952, 8.075, 13.746], [7.597, 3.036, 6.337], [9.241, 5.176, 6.098], [3.125, 10.107, 9.699], [0.537, 2.903, 11.756], [7.138, 6.841, 11.392], [9.753, 3.099, 7.809], [9.234, 6.197, 15.595], [5.626, 4.54, 5.578], [3.855, 8.33, 7.892], [4.02, 8.399, 6.262], [4.667, 7.1, 5.526], [5.421, 1.825, 5.839], [1.115, 1.322, 8.018], [5.634, 9.748, 10.404], [2.792, 3.655, 7.853], [5.012, 0.698, 8.188], [2.661, 8.774, 8.914], [3.067, 4.83, 5.458], [2.637, 4.451, 14.656], [8.626, 5.834, 9.154], [0.435, 2.904, 18.873], [8.842, 2.604, 17.266], [2.188, 2.055, 24.541], [0.301, 0.428, 18.895], [2.166, 6.712, 18.93], [3.55, 7.682, 19.996], [7.438, 8.453, 24.114], [2.186, 5.866, 23.018], [0.437, 8.454, 24.116], [0.438, 3.202, 24.116], [7.438, 6.98, 22.726], [9.188, 0.51, 20.914], [0.437, 9.704, 22.532], [7.568, 0.289, 18.788], [0.438, 1.731, 22.726], [5.688, 7.308, 24.54], [0.438, 4.454, 22.533], [3.32, 6.463, 15.428], [9.185, 9.747, 24.487], [6.012, 8.516, 19.856], [2.106, 5.625, 20.868], [0.533, 5.502, 18.629], [9.186, 2.055, 24.54], [7.374, 5.205, 18.38], [3.938, 8.452, 24.117], [7.436, 1.73, 22.726], [5.693, 1.292, 18.847], [5.686, 5.866, 23.018], [2.061, 3.079, 20.71], [7.272, 3.967, 15.145], [5.637, 5.232, 20.759], [10.136, 8.534, 16.354], [2.187, 7.306, 24.542], [4.153, 2.534, 19.389], [5.686, 0.617, 23.015], [9.187, 7.306, 24.541], [7.024, 2.786, 19.36], [3.041, 7.367, 17.224], [3.935, 4.452, 22.535], [0.29, 9.609, 20.409], [7.437, 9.703, 22.53], [9.166, 1.782, 19.13], [3.935, 9.702, 22.533], [0.97, 8.297, 19.117], [2.185, 9.748, 24.49], [2.186, 0.617, 23.016], [0.437, 6.981, 22.727], [9.187, 0.618, 23.015], [5.687, 2.057, 24.541], [5.686, 4.498, 24.492], [4.306, 7.683, 14.418], [3.471, 5.05, 18.657], [7.437, 3.202, 24.116], [3.937, 1.73, 22.727], [2.237, 0.098, 20.768], [3.937, 6.979, 22.73], [7.435, 4.453, 22.533], [2.184, 4.497, 24.493], [7.496, 9.649, 20.458], [9.187, 5.867, 23.017], [7.541, 4.489, 20.361], [9.088, 8.503, 20.384], [5.719, 0.427, 20.879], [4.159, 9.458, 20.389], [3.743, 4.23, 20.43], [9.186, 4.496, 24.489], [9.17, 5.656, 20.839], [7.197, 3.606, 17.03], [5.688, 9.748, 24.489], [2.086, 1.655, 19.192], [0.383, 4.346, 20.348], [3.937, 3.202, 24.117], [1.791, 8.448, 12.428], [0.305, 4.062, 16.322], [6.451, 2.378, 13.267], [4.067, 10.492, 18.692], [1.039, 10.276, 14.02], [5.854, 2.119, 17.022], [9.161, 3.185, 20.574], [1.282, 6.778, 15.166], [4.357, 4.112, 12.608], [9.135, 7.203, 18.247], [4.976, 5.515, 16.201], [5.301, 6.653, 18.432], [6.767, 6.517, 14.629], [3.4, 0.05, 12.792], [3.86, 3.31, 16.605], [1.77, 9.788, 16.573]]}, "structure_after_r2SCAN": {"cell_angstrom": [10.5, 10.5, 30.0], "elements": "O O O O O Si O Si O O O O Si O Si O Si O Si O O O O Si O Si Si Si O Si O O O Si O Si Si O Si Si O O Si O O Si O Si O O O O O O O Si Si O O O O Si O O O O O O Si O O Si O O O O Hf O Hf Hf Hf Hf O O O O O O O Hf O O O O O O Hf O Hf Hf O O O O O O Hf O O O O Hf O Hf O O O Hf O Hf O O O O Hf O O O O O Hf Hf Hf O O Hf Hf O O Hf O Hf Hf Hf O Ba Ba O O O O O O Ba O Sr Ba Ba Sr Ba", "tags": "1110100010101001100111111110100100011111110100100011001110100000010000101121112222212122212111212212111121221121212122222211221222121111121121121111111111111111", "positions_angstrom": [[4.596, 1.523, 10.834], [2.349, 7.6, 9.971], [5.724, 6.008, 11.682], [7.817, 4.798, 8.224], [10.257, 4.14, 12.479], [1.522, 1.25, 6.473], [5.402, 3.393, 7.967], [4.64, 0.647, 6.604], [5.889, 10.333, 13.055], [2.52, 8.545, 5.653], [4.135, 4.676, 10.009], [1.077, 5.396, 6.954], [4.609, 0.378, 9.756], [9.558, 6.74, 8.185], [8.636, 4.002, 7.068], [9.514, 0.942, 9.532], [1.863, 7.167, 11.43], [3.071, 0.876, 6.359], [10.462, 2.067, 8.826], [7.044, 8.258, 12.011], [0.417, 6.469, 11.463], [7.553, 6.808, 9.865], [3.784, 2.195, 14.252], [9.728, 5.439, 11.707], [9.878, 1.684, 12.048], [0.299, 9.162, 12.984], [6.518, 9.788, 11.712], [1.106, 8.886, 6.37], [8.286, 5.987, 12.262], [4.436, 5.568, 5.972], [0.708, 10.421, 5.91], [0.636, 2.863, 10.122], [4.964, 9.688, 5.971], [10.241, 6.297, 6.766], [1.336, 2.779, 5.868], [9.975, 7.393, 15.14], [4.28, 5.257, 11.493], [7.758, 0.301, 11.351], [3.038, 3.391, 13.508], [9.332, 0.48, 11.087], [3.034, 6.175, 11.93], [9.376, 4.923, 10.217], [2.011, 4.146, 6.5], [10.123, 9.661, 11.553], [1.316, 8.785, 7.997], [4.153, 4.334, 8.452], [1.907, 2.744, 12.474], [5.995, 3.208, 6.443], [0.04, 7.7, 5.988], [4.352, 5.691, 7.593], [1.698, 2.012, 17.179], [9.787, 8.07, 13.624], [7.597, 3.036, 6.337], [9.241, 5.176, 6.098], [3.105, 10.118, 9.686], [0.47, 2.847, 11.745], [7.129, 6.792, 11.403], [9.753, 3.099, 7.809], [8.846, 6.282, 15.487], [5.626, 4.54, 5.578], [3.855, 8.33, 7.892], [4.02, 8.399, 6.262], [4.667, 7.1, 5.526], [5.421, 1.825, 5.839], [1.115, 1.322, 8.018], [5.579, 9.664, 10.38], [2.792, 3.655, 7.853], [5.012, 0.698, 8.188], [2.661, 8.774, 8.914], [3.067, 4.83, 5.458], [2.462, 4.498, 14.528], [8.626, 5.834, 9.154], [-0.081, 3.02, 18.829], [8.366, 2.698, 17.212], [1.664, 2.173, 24.468], [-0.199, 0.546, 18.813], [1.68, 6.838, 18.849], [3.044, 7.823, 19.925], [6.913, 8.571, 24.041], [1.662, 5.984, 22.946], [-0.087, 8.572, 24.044], [-0.086, 3.32, 24.043], [6.914, 7.098, 22.653], [8.67, 0.628, 20.839], [-0.088, 9.822, 22.459], [7.058, 0.402, 18.712], [-0.086, 1.849, 22.654], [5.164, 7.426, 24.467], [-0.086, 4.572, 22.461], [2.975, 6.563, 15.372], [8.661, 9.865, 24.414], [5.48, 8.673, 19.779], [1.599, 5.758, 20.782], [0.05, 5.624, 18.549], [8.662, 2.173, 24.467], [6.916, 5.314, 18.308], [3.414, 8.57, 24.044], [6.912, 1.848, 22.653], [5.197, 1.415, 18.788], [5.162, 5.984, 22.945], [1.564, 3.207, 20.633], [6.901, 4.037, 15.085], [5.126, 5.357, 20.682], [9.858, 8.565, 16.227], [1.663, 7.424, 24.47], [3.663, 2.685, 19.3], [5.162, 0.735, 22.943], [8.663, 7.424, 24.469], [6.526, 2.896, 19.31], [2.604, 7.473, 17.144], [3.411, 4.57, 22.462], [-0.222, 9.732, 20.326], [6.912, 9.821, 22.457], [8.658, 1.899, 19.081], [3.411, 9.82, 22.46], [0.489, 8.426, 19.047], [1.66, 9.866, 24.418], [1.662, 0.735, 22.944], [-0.087, 7.098, 22.654], [8.663, 0.736, 22.942], [5.163, 2.175, 24.468], [5.162, 4.616, 24.42], [3.934, 7.857, 14.41], [2.991, 5.184, 18.581], [6.913, 3.32, 24.044], [3.413, 1.848, 22.654], [1.715, 0.241, 20.702], [3.413, 7.097, 22.657], [6.911, 4.571, 22.46], [1.66, 4.615, 24.42], [6.983, 9.767, 20.385], [8.663, 5.985, 22.944], [7.042, 4.612, 20.295], [8.572, 8.635, 20.25], [5.194, 0.557, 20.806], [3.624, 9.603, 20.323], [3.24, 4.366, 20.359], [8.662, 4.614, 24.417], [8.661, 5.784, 20.76], [6.735, 3.707, 16.966], [5.163, 9.866, 24.417], [1.589, 1.8, 19.124], [-0.128, 4.478, 20.278], [3.413, 3.32, 24.045], [1.686, 8.422, 12.403], [-0.132, 4.08, 16.241], [6.303, 2.357, 13.182], [3.514, 10.652, 18.624], [0.873, 10.263, 13.959], [5.397, 2.22, 16.968], [8.655, 3.311, 20.522], [0.921, 6.646, 15.108], [4.261, 4.073, 12.584], [8.686, 7.319, 18.118], [4.608, 5.634, 16.165], [4.838, 6.783, 18.405], [6.425, 6.556, 14.583], [3.362, -0.079, 12.945], [3.433, 3.438, 16.594], [1.399, 9.935, 16.563]]}, "run_times": ["melt and quench of 2 cells with the learned potential PET-MAD, 64 runs (160 atoms): 3,698 to 8,943 s each on 4 vCPUs (AMD EPYC, Intel Xeon).", "r²SCAN relaxation, 128 runs (160 atoms): 133 to 767 s each on 16 vCPUs (AMD EPYC, Intel Xeon).", "HSE06 single point, 4 runs (160 atoms): 456 to 1,087 s each on 16 vCPUs (AMD EPYC, Intel Xeon)."]}